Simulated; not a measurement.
{"formula": "Mg4RuPtGe2", "space_group": "P-6m2", "property": "band gap", "method": {"name": "HSE06, without phonons or spin–orbit coupling", "program": "dft", "known_error": "In our tests HSE06 closed several narrow gaps, of up to 0.3 eV, and an optical one of 0.75 eV. A zero can also be false where the real crystal has a lower symmetry."}, "structure": {"cell": {"a": 4.291, "c": 8.813}, "sites": [["Mg", "2g", 0, 0, 0.3302], ["Mg", "2h", "1/3", "2/3", 0.1648], ["Ru", "1a", 0, 0, 0], ["Pt", "1d", "1/3", "2/3", 0.5], ["Ge", "1e", "2/3", "1/3", 0], ["Ge", "1f", "2/3", "1/3", 0.5]], "relaxed_in": "r²SCAN", "starting_structure": "a calculated one from the Open Quantum Materials Database"}, "values": {"band_gap_eV": 0.0, "band_gap_with_spin_orbit_eV": null}, "ground_state": {"method": "r²SCAN", "program": "dft", "energy_above_hull_meV_per_atom": 44, "band_gap_eV": 0.0, "band_gap_with_spin_orbit_eV": 0.0, "magnetic_order": "none"}, "notes_on_the_results": {"notes": ["HSE06 with spin–orbit coupling wasn't run, since so plain a metal would have no gap with it either."]}, "run_times": {"this_property": ["HSE06 single point with band energies (8 atoms, 147 k-points, bands at 11 k-points): 43 s on 16 vCPUs (AMD EPYC)."]}}